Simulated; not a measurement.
{"material": "Mo₃Ga on InP(001)", "family": "metallic compounds on III–V and II–VI semiconductors", "design": {"semiconductor": "InP", "face": "(001)", "contact": "Mo3Ga"}, "name": "Mo₃Ga on InP(001)", "semiconductor": "InP", "semiconductor_face": "(001)", "contact": "Mo3Ga", "contact_structure": "relaxed from COD 4003990", "contact_space_group": "Pm-3n", "spin": "none, so any magnetic order is left out", "terminating_element": null, "segregated_element": null, "method": "Periodic cells of alternating semiconductor and contact, each with two interfaces and its own orientation of the contact, which takes the strain. The learned potential PET-MAD chose each cell's endings and arrangement. Our DFT code then relaxed all but the semiconductor's middle in r²SCAN (PAW, 480 eV). A barrier joins r²SCAN's Fermi level to the bulk's HSE06 band edges through the electrostatic potential in that middle, with spin–orbit coupling in the valence edge. It and the interface energy are means of the cell's two interfaces. The interface energy is against the bulk semiconductor and the strained contact, whose strain energy is the learned potential's, at the chemical potentials given, which are in the middle of any range that is left free, and against the pure element for any added atoms. That with no reservoir has each cell at the potentials that favour it least, of those that the two crystals allow. A relaxation has settled once its forces are under 0.12 eV/Å and the next step promises under 0.03 eV, or once they are under 0.35 eV/Å and two steps have gained under 0.03 eV.", "check_against_measurements": {"summary": "This method failed its comparison with measurements on such contacts. Against 47 published barriers of cleanly laid contacts on III–V crystals, nearly all pure metals and two on an antimony-covered face, it was 0.30 eV off (root mean square), and 0.19 eV too low on average. The difference between two contacts on one crystal was 0.22 eV off, which is worse than the 0.17 eV of predicting none, though the difference between two semiconductors under one metal did beat that. These compounds, the ordered alloys and interface energies are unchecked. So these values are this method's, and aren't known to be a real contact's.", "properties": {}}, "notes": ["with one cell, the barrier is that of the arrangement found, and another search could give a different one", "every interface is clean and at 0 K; the search lets the outer 3 to 4 Å of each crystal mix, which for a reactive metal can take up most or all of the contact, as that may be only 11 Å thick", "the search is short and can miss the lowest arrangement, and the barriers have no image lowering or band bending", "the k-mesh is shifted to leave out the zone's centre, so states at a band's very edge aren't sampled; a negative barrier means that the Fermi level lies in the band, and its size is rough", "VASP supplied the band edges' small steps from the k-mesh to the true extrema, and the spin–orbit shift"], "caution": "Some of these results are doubtful; see the notes after them.", "electron_barrier_eV": 0.28, "hole_barrier_eV": 1.06, "hse06_band_gap_eV": 1.34, "interface_energy_J_per_m2": 0.84, "interface_energy_with_no_reservoir_J_per_m2": 1.19, "values_are": "means over the cells", "cells_without_a_result": 0, "barrier_standard_error_eV": 0.16, "barrier_standard_error_is": "from the difference between a cell's two interfaces", "chemical_potentials_against_the_elements_eV": {"In": -0.38, "P": -0.38, "Mo": -0.13, "Ga": -0.38}, "cells": [{"contact_face": "(110)", "contact_strains_percent": [3.5, -2.4], "area_angstrom2": 104.6, "formula": "Ga18In48Mo72P54", "electron_barrier_eV": 0.28, "hole_barrier_eV": 1.06, "interface_energy_J_per_m2": 0.84, "rough_electron_barriers_at_the_semiconductors_upper_and_lower_faces_from_the_field_in_its_middle_eV": [0.12, 0.44], "k_mesh": [4, 2, 1], "largest_force_eV_per_angstrom": 0.104, "relaxation_settled": true, "thickest_mixed_layer_angstrom": 0.0, "contact_atoms": 90, "contact_atoms_over_3.6_angstrom_from_the_semiconductors": 54, "structure_from_the_learned_potential": {"lattice_angstrom": [[8.349, 0.0, 0.0], [0.0, 12.523, 0.0], [1.24, -2.047, 38.291]], "species": ["Ga", "Ga", "Ga", "Ga", "Ga", "Ga", "Mo", "Mo", "Mo", "Mo", "Mo", "Mo", "Mo", "Mo", "Mo", "Mo", "Mo", "Mo", "Mo", "Mo", "Mo", "Mo", "Mo", "Mo", "P", "P", "P", "P", "P", "P", "In", "In", "In", "In", "In", "In", "P", "P", "P", "P", "P", "P", "In", "In", "In", "In", "In", "In", "P", "P", "P", "P", "P", "P", "In", "In", "In", "In", "In", "In", "P", "P", "P", "P", "P", "P", "In", "In", "In", "In", "In", "In", "P", "P", "P", "P", "P", "P", "In", "In", "In", "In", "In", "In", "P", "P", "P", "P", "P", "P", "In", "In", "In", "In", "In", "In", "P", "P", "P", "P", "P", "P", "In", "In", "In", "In", "In", "In", "P", "P", "P", "P", "P", "P", "In", "In", "In", "In", "In", "In", "P", "P", "P", "P", "P", "P", "Mo", "Mo", "Mo", "Mo", "Mo", "Mo", "Mo", "Mo", "Mo", "Mo", "Mo", "Mo", "Mo", "Mo", "Mo", "Mo", "Mo", "Mo", "Ga", "Ga", "Ga", "Ga", "Ga", "Ga", "Mo", "Mo", "Mo", "Mo", "Mo", "Mo", "Mo", "Mo", "Mo", "Mo", "Mo", "Mo", "Mo", "Mo", "Mo", "Mo", "Mo", "Mo", "Ga", "Ga", "Ga", "Ga", "Ga", "Ga", "Mo", "Mo", "Mo", "Mo", "Mo", "Mo", "Mo", "Mo", "Mo", "Mo", "Mo", "Mo", "Mo", "Mo", "Mo", "Mo", "Mo", "Mo"], "cartesian_positions_angstrom": [[2.057, 2.087, -15.709], [6.224, 2.094, -15.701], [4.844, 10.42, -15.687], [3.443, 6.287, -15.683], [7.624, 6.253, -15.648], [0.662, 10.454, -15.649], [4.195, 0.556, -14.877], [4.08, 3.625, -14.87], [1.28, 7.807, -14.838], [1.421, 4.743, -14.843], [7.006, 8.902, -14.838], [6.858, 11.961, -14.84], [8.317, 2.092, -13.988], [4.144, 8.351, -13.978], [1.371, 0.02, -13.97], [6.915, 4.158, -13.965], [5.524, 6.245, -13.927], [2.762, 10.461, -13.928], [2.62, 2.48, -13.028], [5.654, 1.704, -13.026], [5.431, 10.86, -13.019], [2.852, 5.848, -13.021], [8.163, 6.605, -12.899], [0.121, 10.11, -12.895], [2.017, 8.312, -12.624], [6.268, 8.39, -12.624], [7.563, 0.022, -12.602], [0.725, 4.166, -12.599], [3.566, 0.063, -12.576], [4.721, 4.119, -12.572], [1.437, 10.402, -10.416], [6.894, 6.294, -10.409], [6.495, 10.438, -10.397], [1.862, 6.242, -10.387], [2.234, 2.118, -10.343], [6.095, 2.05, -10.346], [2.058, 12.484, -8.932], [6.297, 4.206, -8.929], [2.052, 8.367, -8.902], [6.289, 8.328, -8.896], [6.293, 12.5, -8.82], [2.06, 4.184, -8.809], [4.154, 12.479, -7.405], [4.2, 4.217, -7.4], [4.168, 8.351, -7.454], [0.022, 12.536, -7.353], [-0.022, 4.16, -7.347], [-0.003, 8.349, -7.364], [4.176, 2.085, -5.944], [4.18, 6.288, -5.914], [4.17, 10.41, -5.913], [0.001, 2.085, -5.879], [-0.003, 6.26, -5.891], [0.005, 10.437, -5.892], [6.262, 10.436, -4.428], [6.262, 2.087, -4.428], [6.262, 6.262, -4.428], [2.087, 10.436, -4.428], [2.087, 2.087, -4.428], [2.087, 6.262, -4.428], [6.262, 0.0, -2.952], [6.262, 4.174, -2.952], [6.262, 8.349, -2.952], [2.087, 0.0, -2.952], [2.087, 4.174, -2.952], [2.087, 8.349, -2.952], [0.0, 8.349, -1.476], [0.0, 12.524, -1.476], [0.0, 4.174, -1.476], [4.174, 8.349, -1.476], [4.174, 12.524, -1.476], [4.174, 4.174, -1.476], [0.0, 10.436, 0.0], [0.0, 2.087, 0.0], [0.0, 6.262, 0.0], [4.174, 10.436, 0.0], [4.174, 2.087, 0.0], [4.174, 6.262, 0.0], [2.087, 6.262, 1.476], [2.087, 10.436, 1.476], [2.087, 2.087, 1.476], [6.262, 6.262, 1.476], [6.262, 10.436, 1.476], [6.262, 2.087, 1.476], [2.087, 8.349, 2.952], [2.087, 0.0, 2.952], [2.087, 4.174, 2.952], [6.262, 8.349, 2.952], [6.262, 0.0, 2.952], [6.262, 4.174, 2.952], [4.174, 4.174, 4.428], [4.174, 8.349, 4.428], [4.174, 12.524, 4.428], [0.0, 4.174, 4.428], [0.0, 8.349, 4.428], [0.0, 0.0, 4.428], [4.211, 6.284, 5.938], [4.129, 10.414, 5.938], [4.166, 2.085, 5.871], [0.06, 6.276, 5.921], [-0.052, 10.426, 5.928], [-0.002, 2.082, 5.894], [6.239, 2.053, 7.326], [6.326, 6.318, 7.384], [6.212, 10.43, 7.42], [2.096, 2.094, 7.337], [2.13, 6.273, 7.43], [2.024, 10.394, 7.41], [6.358, 4.162, 8.731], [2.03, 0.008, 8.798], [2.224, 4.153, 8.885], [6.121, 12.531, 8.896], [6.332, 8.374, 8.994], [2.002, 8.331, 9.02], [8.297, 0.225, 10.256], [0.053, 3.993, 10.266], [4.162, 8.318, 10.393], [4.351, 4.184, 10.371], [4.057, 0.095, 10.473], [8.318, 8.335, 10.777], [0.558, 10.645, 12.41], [7.379, 6.137, 12.434], [4.665, 10.462, 12.465], [6.165, 2.203, 12.507], [3.312, 6.283, 12.499], [1.832, 2.083, 12.523], [5.45, 7.933, 12.939], [2.51, 8.834, 12.935], [8.058, 0.524, 12.953], [2.804, 12.241, 12.946], [5.188, 4.582, 12.959], [8.286, 3.772, 12.968], [8.163, 8.381, 13.767], [6.768, 10.493, 13.872], [1.21, 6.277, 13.892], [5.398, 0.073, 13.908], [3.995, 2.135, 13.934], [2.585, 4.189, 13.932], [3.917, 9.912, 14.71], [1.257, 11.02, 14.721], [4.054, 6.871, 14.732], [6.72, 5.767, 14.753], [1.148, 1.583, 14.801], [6.826, 2.684, 14.803], [6.089, 8.415, 15.57], [1.889, 8.378, 15.568], [3.281, 0.034, 15.613], [7.482, 0.025, 15.62], [4.699, 4.227, 15.634], [0.496, 4.231, 15.639], [8.168, 6.837, 16.451], [2.614, 2.661, 16.486], [5.393, 11.001, 16.46], [8.159, 9.951, 16.439], [2.578, 5.785, 16.474], [5.363, 1.595, 16.479], [5.386, 6.316, 17.352], [8.162, 2.128, 17.378], [2.592, 10.468, 17.337], [6.772, 4.222, 17.4], [1.204, 0.038, 17.386], [3.987, 8.391, 17.357], [1.207, 7.875, 18.215], [3.99, 3.706, 18.243], [6.762, 12.036, 18.219], [6.77, 8.908, 18.213], [1.211, 4.747, 18.236], [3.987, 0.555, 18.232], [3.301, 6.312, 19.109], [6.078, 2.132, 19.115], [0.507, 10.475, 19.091], [7.47, 6.311, 19.109], [1.901, 2.131, 19.115], [4.676, 10.47, 19.1], [5.382, 4.741, 19.988], [8.162, 0.555, 19.98], [2.589, 8.901, 19.979], [5.383, 7.877, 19.978], [8.166, 3.71, 19.996], [2.589, 12.042, 19.977], [2.593, 4.221, 20.838], [5.378, 0.038, 20.815], [8.17, 8.391, 20.83], [3.988, 2.135, 20.848], [6.771, 10.471, 20.841], [1.208, 6.307, 20.855], [6.774, 5.78, 21.761], [1.186, 1.602, 21.739], [3.974, 9.941, 21.747], [3.992, 6.835, 21.758], [6.786, 2.667, 21.753], [1.22, 11.001, 21.736]]}, "structure_relaxed_in_r2scan": {"lattice_angstrom": [[8.349, 0.0, 0.0], [0.0, 12.523, 0.0], [1.238, -2.046, 38.345]], "species": ["Ga", "Ga", "Ga", "Ga", "Ga", "Ga", "Mo", "Mo", "Mo", "Mo", "Mo", "Mo", "Mo", "Mo", "Mo", "Mo", "Mo", "Mo", "Mo", "Mo", "Mo", "Mo", "Mo", "Mo", "P", "P", "P", "P", "P", "P", "In", "In", "In", "In", "In", "In", "P", "P", "P", "P", "P", "P", "In", "In", "In", "In", "In", "In", "P", "P", "P", "P", "P", "P", "In", "In", "In", "In", "In", "In", "P", "P", "P", "P", "P", "P", "In", "In", "In", "In", "In", "In", "P", "P", "P", "P", "P", "P", "In", "In", "In", "In", "In", "In", "P", "P", "P", "P", "P", "P", "In", "In", "In", "In", "In", "In", "P", "P", "P", "P", "P", "P", "In", "In", "In", "In", "In", "In", "P", "P", "P", "P", "P", "P", "In", "In", "In", "In", "In", "In", "P", "P", "P", "P", "P", "P", "Mo", "Mo", "Mo", "Mo", "Mo", "Mo", "Mo", "Mo", "Mo", "Mo", "Mo", "Mo", "Mo", "Mo", "Mo", "Mo", "Mo", "Mo", "Ga", "Ga", "Ga", "Ga", "Ga", "Ga", "Mo", "Mo", "Mo", "Mo", "Mo", "Mo", "Mo", "Mo", "Mo", "Mo", "Mo", "Mo", "Mo", "Mo", "Mo", "Mo", "Mo", "Mo", "Ga", "Ga", "Ga", "Ga", "Ga", "Ga", "Mo", "Mo", "Mo", "Mo", "Mo", "Mo", "Mo", "Mo", "Mo", "Mo", "Mo", "Mo", "Mo", "Mo", "Mo", "Mo", "Mo", "Mo"], "cartesian_positions_angstrom": [[2.071, 2.093, -15.755], [6.219, 2.079, -15.751], [4.853, 10.434, -15.748], [3.442, 6.271, -15.742], [7.632, 6.269, -15.722], [0.666, 10.44, -15.728], [4.205, 0.546, -14.891], [4.083, 3.626, -14.888], [1.292, 7.812, -14.877], [1.427, 4.744, -14.876], [7.011, 8.898, -14.875], [6.866, 11.957, -14.878], [8.322, 2.09, -14.013], [4.151, 8.354, -14.013], [1.373, 0.009, -14.008], [6.918, 4.168, -14.011], [5.524, 6.244, -13.974], [2.772, 10.457, -13.978], [2.583, 2.46, -13.029], [5.709, 1.721, -13.024], [5.412, 10.828, -13.017], [2.89, 5.876, -13.017], [8.128, 6.611, -12.946], [0.159, 10.088, -12.951], [1.982, 8.284, -12.659], [6.317, 8.417, -12.659], [7.548, -0.034, -12.642], [0.746, 4.217, -12.64], [3.582, 0.088, -12.619], [4.711, 4.088, -12.616], [1.325, 10.36, -10.377], [6.996, 6.337, -10.369], [6.205, 10.499, -10.374], [2.136, 6.201, -10.366], [2.214, 2.126, -10.327], [6.114, 2.049, -10.326], [2.054, 12.463, -8.947], [6.291, 4.231, -8.941], [2.061, 8.342, -8.892], [6.277, 8.361, -8.889], [6.293, 12.531, -8.772], [2.057, 4.167, -8.768], [4.138, 12.489, -7.397], [4.21, 4.207, -7.391], [4.17, 8.35, -7.434], [0.046, 12.538, -7.347], [-0.046, 4.16, -7.345], [-0.005, 8.349, -7.369], [4.174, 2.085, -5.93], [4.179, 6.283, -5.907], [4.168, 10.417, -5.908], [-0.0, 2.086, -5.874], [-0.007, 6.263, -5.89], [0.006, 10.435, -5.89], [6.262, 10.436, -4.428], [6.262, 2.087, -4.428], [6.262, 6.262, -4.428], [2.087, 10.436, -4.428], [2.087, 2.087, -4.428], [2.087, 6.262, -4.428], [6.262, 0.0, -2.952], [6.262, 4.174, -2.952], [6.262, 8.349, -2.952], [2.087, 0.0, -2.952], [2.087, 4.174, -2.952], [2.087, 8.349, -2.952], [0.0, 8.349, -1.476], [0.0, 12.524, -1.476], [0.0, 4.174, -1.476], [4.174, 8.349, -1.476], [4.174, 12.524, -1.476], [4.174, 4.174, -1.476], [0.0, 10.436, 0.0], [0.0, 2.087, 0.0], [0.0, 6.262, 0.0], [4.174, 10.436, 0.0], [4.174, 2.087, 0.0], [4.174, 6.262, 0.0], [2.087, 6.262, 1.476], [2.087, 10.436, 1.476], [2.087, 2.087, 1.476], [6.262, 6.262, 1.476], [6.262, 10.436, 1.476], [6.262, 2.087, 1.476], [2.087, 8.349, 2.952], [2.087, 0.0, 2.952], [2.087, 4.174, 2.952], [6.262, 8.349, 2.952], [6.262, 0.0, 2.952], [6.262, 4.174, 2.952], [4.174, 4.174, 4.428], [4.174, 8.349, 4.428], [4.174, 12.524, 4.428], [0.0, 4.174, 4.428], [0.0, 8.349, 4.428], [0.0, 0.0, 4.428], [4.211, 6.287, 5.934], [4.137, 10.411, 5.928], [4.156, 2.086, 5.874], [0.066, 6.276, 5.916], [-0.059, 10.424, 5.909], [-0.018, 2.085, 5.89], [6.228, 2.044, 7.334], [6.333, 6.334, 7.382], [6.219, 10.414, 7.422], [2.081, 2.102, 7.335], [2.133, 6.281, 7.437], [2.021, 10.366, 7.38], [6.336, 4.172, 8.716], [1.961, -0.016, 8.737], [2.194, 4.159, 8.882], [6.088, 12.515, 8.887], [6.374, 8.371, 9.018], [2.022, 8.343, 9.036], [8.264, 0.169, 10.262], [0.018, 4.023, 10.268], [4.197, 8.354, 10.401], [4.332, 4.231, 10.345], [3.964, 0.006, 10.383], [8.362, 8.358, 10.812], [0.584, 10.651, 12.402], [7.344, 6.142, 12.435], [4.692, 10.503, 12.466], [6.198, 2.213, 12.557], [3.319, 6.268, 12.511], [1.824, 2.084, 12.567], [5.434, 7.995, 12.937], [2.509, 8.754, 12.924], [8.056, 0.506, 12.956], [2.914, 12.289, 12.936], [5.138, 4.542, 12.955], [8.317, 3.79, 12.972], [8.165, 8.376, 13.757], [6.782, 10.499, 13.886], [1.207, 6.277, 13.91], [5.407, 0.082, 13.935], [4.003, 2.136, 13.962], [2.594, 4.192, 13.954], [3.922, 9.921, 14.699], [1.256, 11.029, 14.705], [4.064, 6.857, 14.745], [6.736, 5.762, 14.75], [1.156, 1.573, 14.822], [6.839, 2.695, 14.825], [6.1, 8.408, 15.591], [1.892, 8.39, 15.584], [3.281, 0.014, 15.65], [7.485, 0.036, 15.653], [4.712, 4.245, 15.668], [0.504, 4.22, 15.673], [8.167, 6.83, 16.485], [2.627, 2.664, 16.522], [5.398, 10.993, 16.488], [8.178, 9.963, 16.466], [2.582, 5.792, 16.501], [5.368, 1.596, 16.52], [5.395, 6.317, 17.371], [8.169, 2.13, 17.402], [2.6, 10.472, 17.356], [6.78, 4.225, 17.402], [1.21, 0.036, 17.388], [3.997, 8.395, 17.342], [1.213, 7.883, 18.22], [3.996, 3.704, 18.257], [6.775, 12.039, 18.233], [6.778, 8.909, 18.22], [1.216, 4.744, 18.247], [3.995, 0.559, 18.248], [3.307, 6.316, 19.112], [6.084, 2.135, 19.13], [0.518, 10.48, 19.112], [7.476, 6.31, 19.12], [1.905, 2.126, 19.13], [4.68, 10.47, 19.107], [5.386, 4.746, 20.006], [8.164, 0.557, 20.002], [2.599, 8.899, 19.992], [5.394, 7.883, 19.987], [8.173, 3.708, 20.013], [2.6, 12.042, 19.999], [2.6, 4.222, 20.857], [5.386, 0.04, 20.845], [8.173, 8.396, 20.847], [3.994, 2.133, 20.855], [6.775, 10.476, 20.844], [1.214, 6.309, 20.856], [6.773, 5.786, 21.744], [1.19, 1.601, 21.745], [3.981, 9.947, 21.736], [4.003, 6.832, 21.74], [6.79, 2.668, 21.749], [1.228, 11.004, 21.738]]}}], "notes_on_the_results": {"notes": ["in cell 1 the two interfaces together are rich in the semiconductor's anions, as the search could choose among a face's endings and add atoms; a real contact with fewer to draw on could have another barrier", "the search could add or remove atoms at the chemical potentials given, as if from a reservoir, and the interface energy includes what that gained; had the two crystals been their only source, with pure elements left over, the same cells would give 1.19 J/m², or less if those elements reacted in turn"]}, "run_times": ["structure search with the learned potential PET-MAD, 2 runs (186 to 192 atoms): 1,318 to 1,323 s each on 16 vCPUs (AMD EPYC).", "r²SCAN relaxation in our DFT code (192 atoms): 498 s on 16 vCPUs (Intel Xeon).", "r²SCAN single point in our DFT code (192 atoms): 415 s on 60 vCPUs (AMD EPYC)."]}